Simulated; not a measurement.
{"formula": "LaAu3Si2", "space_group": "C2/m", "property": "Bader charges", "method": {"name": "r²SCAN, with Bader's analysis of the density", "program": "our DFT code", "known_error": "In our tests on over 100 crystals, our DFT code's and VASP's mean charges of an element differed by 0.01 e in the median, and by about 0.3 e at most, in perchlorates, where our DFT code's match a calculation with all the electrons."}, "notes": ["Sites are numbered by element in the order of the structure's list, and are given only where an element's atoms differ by 0.05 e or more.", "A Bader charge is not an oxidation state: in a salt it's usually smaller, and in an alloy it also counts how the atoms share the space.", "Our own script averages the atoms' charges, and gives any maximum of the density on a bond between two like atoms of a non-metal or metalloid to those atoms.", "Electrons between the atoms, as in an electride, count as an atom's unless the density has a maximum there.", "The values leave out spin–orbit coupling."], "structure": {"cell": {"a": 15.911, "b": 4.327, "c": 7.572, "beta": 114.7}, "sites": [["La", "4i", 0.1521, 0, 0.0735], ["Au", "4i", 0.0411, 0, 0.3584], ["Au", "4i", 0.3174, 0, 0.5903], ["Au", "4i", 0.3836, 0, 0.2758], ["Si", "4i", 0.1866, 0, 0.6823], ["Si", "4i", 0.4863, 0, 0.8348]], "relaxed_in": "r²SCAN", "starting_structure": "a calculated one from the Alexandria database"}, "values": {"mean_charges_e": {"La": 1.64, "Au": -0.74, "Si": 0.29}, "charges_of_unlike_sites_e": {"Au1": -0.64, "Au2": -0.71, "Au3": -0.87, "Si1": 0.38, "Si2": 0.2}, "mean_basin_volumes_Å3": {"La": 21.2, "Au": 22.0, "Si": 15.6}}, "ground_state": {"method": "r²SCAN", "program": "our DFT code", "energy_above_hull_meV_per_atom": 39, "magnetic_order": "none"}, "run_times": {"this_property": ["Our DFT code, r²SCAN single point with Bader charges (12 atoms, 384 k-points): 19 s on 16 vCPUs (AMD EPYC)."]}}